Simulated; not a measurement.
{"formula": "K3InPu2O9", "space_group": "P-3m1", "property": "refractive index and optical absorption", "method": {"name": "r²SCAN by independent particles, moved to HSE06's gap, without excitons, local fields, phonons or spin–orbit coupling", "program": "dft", "known_error": "We have no test on magnets, and in our tests on 54 other crystals with direct gaps over 1.2 eV, it missed the refractive index measured below the gap by 3% on average."}, "notes": ["Spin–orbit coupling, which is left out, splits a partly filled f shell, and may change the gap and this spectrum markedly.", "The onsets share the error of HSE06's gap. We have no test on such magnets, and in our tests on four magnetic dioxides of actinides HSE06 missed the measured gap by 0.3 eV on average.", "Coordinates of k are in the reciprocal axes of the conventional cell.", "The remaining notes are on the crystal's structure and ground state.", "A partly filled 5f shell has several states in r²SCAN, and a calculation can end in one that is up to 0.1 eV per atom above the lowest, with another gap and another ranking of the magnetic orders.", "r²SCAN puts the filled 5f levels of plutonium too high and the empty ones too low, so the real gap may be much wider than r²SCAN's, as it was by 1.5 to 2 eV in our tests of three dioxides.", "With spin–orbit coupling a gap in r²SCAN is usually too narrow, so it needn't be nearer the real one than the gap without.", "r²SCAN can choose the wrong magnetic order, or give one to a crystal that really has none."], "caution": "Some of these results are doubtful; see the notes after them.", "values": {"refractive_index_at_long_wavelengths": 2.21, "electronic_permittivity": 4.86, "refractive_index_at_589_nm": 2.37, "refractive_index_at_589_nm_by_polarisation": {"across c": 2.36, "along c": 2.4}, "birefringence_at_long_wavelengths": 0.026, "birefringence_at_589_nm": 0.038, "abbe_number": null, "onset_of_direct_absorption_at_1_per_μm_eV": 2.69, "onset_above_band_gap_eV": 0.33, "onset_of_direct_absorption_at_10_per_μm_eV": 2.77, "direct_absorption_at_589_nm_per_μm": 0, "efficiency_of_an_ideal_solar_cell_0.5_μm_thick_by_direct_absorption_percent": 7.6}, "structure": {"cell": {"a": 5.936, "c": 7.294}, "sites": [["K", "1a", 0, 0, 0], ["K", "2d", "1/3", "2/3", 0.3397], ["In", "1b", 0, 0, 0.5], ["Pu", "2d", "1/3", "2/3", 0.8266], ["O", "3e", 0.5, 0, 0], ["O", "6i", 0.1714, 0.8286, 0.6726]], "relaxed_in": "r²SCAN", "starting_structure": "a calculated one from the Alexandria database"}, "ground_state": {"method": "r²SCAN", "program": "dft", "energy_above_hull_meV_per_atom": 61, "magnetic_order": "ferrimagnetic"}, "notes_on_the_results": {"notes": ["Every transition is moved up by 1.71 eV, which makes the least direct gap 2.69 eV, as in HSE06. The band gap in HSE06 is 2.37 eV, and without a phonon or the flip of a spin nothing is absorbed between the two.", "The transition across r²SCAN's least direct gap, at a point near k = (0, 0.44, 0.22), is weak: its Kane energy 2|p|²/m is 0.02 eV, as a mean over polarisations (0.03 across c and 0.00 along c). No transition at that point up to 3.0 eV higher has a mean Kane energy of 1 eV. But absorption is strong just above that gap, so the transition across the least direct gap doesn't describe the edge.", "The polarisations' onsets lie close together: their spread, from where one reaches 1 per μm to where all do, is 0.03 eV.", "Up to 10 eV, the mean ε₂, smoothed by 0.1 eV, has peaks of 3.3 at 2.9 eV, 4.6 at 4.1 eV, 4.3 at 4.9 eV and 5.2 at 6.8 eV.", "The mean index rises by 0.2534 from 656 to 486 nm, for an Abbe number of 5.4, which doesn't count, since the crystal absorbs at or near those wavelengths.", "Sunlight (AM1.5G) offers 8.0 mA/cm² above the band gap of 2.37 eV, of which a film 500 nm thick on a mirror, with no reflection at its front, absorbs 4.0 by direct transitions. With only the radiative loss of a perfect absorber with that gap, a film's efficiency would be 7.6%. That is as uncertain as the absorption near the edge.", "The shift exceeds the gap that it corrects, so the strength of the absorption near the edge is uncertain. Where that absorption is strong, the index is uncertain too, even at long wavelengths. In a magnet one shift for all transitions is crude, and those within an ion's own shell, which colour many such crystals, are missing. Its magnetic order, with its orbitals, has less symmetry than the given structure, and so adds to any difference between polarisations. Domains, or warmth, would average that part out. With Pu, spin–orbit coupling could lower the edge by anything from almost nothing to about 1.2 eV, and no value from this spectrum is corrected for that. If p, d or f levels of Pu form a band edge, spin–orbit coupling mixes them, which can brighten a weak or forbidden transition, though not one that parity forbids. r²SCAN misplaces the f levels of Pu, so the transitions from or to them are unreliable.", "The remaining notes are on the crystal's structure and ground state.", "The ground state's moments on plutonium are the spins alone, without the orbital moments that spin–orbit coupling brings. The real moments on plutonium, and their order, may be quite different, or they may vanish.", "In its magnetic order, a distortion shifts atoms by up to 0.10 Å, which is averaged out in the structure that is given."]}, "run_times": {"this_property": ["HSE06 single point with band energies, 2 runs (15 atoms, 36 k-points, bands at 4 k-points, spin-polarised): 2.8 to 7.4 min each on 16 vCPUs (Intel Xeon).", "PBEsol+U single point, 2 runs (15 atoms, 18 k-points, spin-polarised): 19 to 28 s each on 4 vCPUs (Intel Xeon).", "PBEsol+U search for the lowest filling of the orbitals (15 atoms, 18 k-points, spin-polarised, light settings): 78 s on 4 vCPUs (Intel Xeon).", "r²SCAN single point with independent-particle optics, 2 runs (15 atoms, 240 k-points, spin-polarised): 63 s (1 k-point for the optics, 44 empty bands) and 6.3 min (72 empty bands, k·p interpolation between the k-points) on 16 vCPUs (Intel Xeon).", "Together these used 4.8 vCPU-hours."]}}